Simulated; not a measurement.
{"formula": "ScCrRh4In2", "space_group": "P4/mmm", "property": "plasma frequency and Fermi velocity", "method": {"name": "r²SCAN", "program": "The DFT code and BoltzTraP2 26.3.1", "known_error": "In our tests on 28 metals, its plasma frequencies missed the measured ones by 13% in the median and were mostly too high, most of all in the magnets Fe and FeSn, at 1.7 and 2.6 times the measured."}, "notes": ["BoltzTraP2 interpolated the bands from 6750 irreducible k-points. The sums over the Fermi surface are at 300 K, without spin–orbit coupling, averaged over magnetic domains. The plasma frequency is Drude's, unscreened. All electrons are taken to have one mean free path λ, which isn't calculated. Correlations that make electrons heavier are left out.", "These are the figures of the magnetic order that is given, and can change much with that order.", "The remaining notes are on the crystal's structure and ground state.", "r²SCAN puts the magnetic metals Cr, Fe and Co too low in energy beside many of their compounds, so one that has been made can seem unstable, most of all where that element is among its competing phases.", "r²SCAN can give a metal moments that are too large, or that the real one lacks, and can choose the wrong order."], "values": {"plasma_frequency_eV": 1.4, "rms_fermi_velocity_1e5_m_per_s": 1.6, "resistivity_times_mean_free_path_1e-16_ohm_m2": 47.8, "lowest_plasma_frequency_eV": 1.35, "highest_plasma_frequency_eV": 1.43, "resistivity_times_mean_free_path_along_best_axis_1e-16_ohm_m2": 44.0, "resistivity_times_mean_free_path_along_worst_axis_1e-16_ohm_m2": 49.9}, "structure": {"cell": {"a": 4.476, "c": 6.292}, "sites": [["Sc", "1a", 0, 0, 0], ["Cr", "1d", 0.5, 0.5, 0.5], ["Rh", "4i", 0, 0.5, 0.2576], ["In", "1b", 0, 0, 0.5], ["In", "1c", 0.5, 0.5, 0]], "relaxed_in": "r²SCAN", "starting_structure": "a calculated one from the Open Quantum Materials Database"}, "ground_state": {"method": "r²SCAN", "program": "dft", "energy_above_hull_meV_per_atom": 3, "magnetic_order": "antiferromagnetic"}, "notes_on_the_results": {"notes": ["The plasma frequency is 1.43 eV in the ab plane and 1.35 along c, with a root mean square of 1.40. On their own k-mesh, these sums have 0.46 states per eV and atom at the Fermi level.", "The resistivity times λ is 49.9 × 10⁻¹⁶ Ω m² in the ab plane and 44.0 along c, with a harmonic mean of 47.8."]}, "run_times": {"this_property": ["r²SCAN single point with band energies, 34 runs (16 atoms, 336 k-points, spin-polarised): from 44 s (bands at 65 k-points) to 98 s (bands at 320 k-points) on 16 vCPUs (AMD EPYC), summing to 40 min.", "BoltzTraP2, band interpolation and Boltzmann transport, 5 runs (16 atoms, 16 bands): from 3 s (65 irreducible k-points) to 42 s (2,445 irreducible k-points) on 4 vCPUs (AMD EPYC), summing to 63 s.", "BoltzTraP2, band interpolation and Boltzmann transport (16 atoms, 16 bands, 6,750 irreducible k-points): 3.9 min on 32 vCPUs (AMD EPYC).", "Together these used 13 vCPU-hours."]}}